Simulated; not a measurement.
{"material": "amorphous SiO₂/largely crystalline HfO₂ with an oxide layer of 50% Ca and 50% V", "family": "dipole layers between amorphous silica and largely crystalline hafnia", "design": {"dopant": "V", "codopant": "Ca", "share": 50}, "added_cations_1e14_per_cm2": {"Ca": 3.63, "V": 3.63}, "method": "Learned potentials made this structure. NEP89 quenched the two films, and PET-MAD relaxed them, and then, with every mass set to 25 u, melted the middle of the stack at 5000 K, held it at 3200 K for 4.5 ps, cooled it to 1400 K in 9 ps and then to 100 K, and relaxed it. r²SCAN at 500 eV (PAW, Γ point, dipole correction) then relaxed it for up to 12 steps, towards 0.12 eV/Å. Atoms tagged 0 stayed where the potentials put them, and those tagged 2 moved as one body. The undoped stacks' and crystalline oxides' values were calculated beforehand in the DFT code, with the same PAW files. A threshold shift is the vacuum step of a blank, which is the same stack with a layer of HfO₂, less this stack's.", "check_against_measurements": "This method missed its check: for six elements, differences between mean shifts were 0.32 V off, where 0.25 was allowed and predicting no change gives 0.44. That supports a large change's direction, and not its size. The other quantities are unchecked. No measured shift was compared for Ca. No measured shift was compared for V.", "limits": "There is no silicon channel, gate metal or fixed charge, and the layer was put at the interface by hand. The potentials have no explicit long-range electrostatics. PET-MAD's energies favour large dipoles more than r²SCAN's do, so it probably exaggerates differences between layers. The slab's free faces can set its gap. The melt's height is fixed by an assumed volume for each oxide, which the added thickness mostly repeats.", "note": "This is one small glass. Its step scatters from glass to glass by 0.6 to 1.2 V, depending on the layer, so only the mean of many is a prediction. A state's shares are as the DFT code divides it among the atoms, and another division would give other shares.", "zero_of_the_shifts": "The blank only adds HfO₂ to HfO₂, which should shift nothing, yet its vacuum step lies 0.26 ± 0.05 V from that of the stack with no layer, for an unknown cause. So the zero of these shifts is unsure by about that much, and those from the blank were mostly more negative than the measured ones.", "threshold_shift_of_all_cells_V": {"mean": -0.454, "standard_error": 0.074, "cells": 126, "mean_from_the_stack_with_no_layer": -0.197}, "r2SCAN": {"vacuum_step_hafnia_less_silica_eV": -0.261, "slab_gap_eV": 2.155, "highest_filled_state_shares": {"O": 0.94, "Si": 0.03, "Hf": 0.01, "V": 0.0, "Ca": 0.02}, "lowest_empty_state_shares": {"O": 0.26, "Si": 0.01, "Hf": 0.01, "V": 0.72, "Ca": 0.0}, "threshold_shift_V": -1.6, "largest_force_left_eV_per_angstrom": 0.053, "dopants": {"Ca": {"effective_coordination_number": 4.17, "oxygen_bond_angstrom": 2.302, "share_of_its_oxygens_on_Si": 0.38, "share_of_its_oxygens_on_Hf": 0.56}, "V": {"effective_coordination_number": 3.8, "oxygen_bond_angstrom": 1.722, "share_of_its_oxygens_on_Si": 0.21, "share_of_its_oxygens_on_Hf": 0.43}}, "Si_O_Si_bridges": 43, "oxygens_on_one_Si": 10, "O_O_bonds": 0}, "structure_from_the_learned_potentials": {"cell_angstrom": [10.5, 10.5, 29.0], "elements": "O O O O Si O Si O O O O O Si O O Si Si Si O Si Si O O O Si O Si O O Si O O O Si O O O O O Si Si O O Si O O O O O Si Si O O O O O O Si Si O Si O O O Si Si O O Si O O Si O Hf Hf O O O O O O O O O O O O Hf O O Hf Hf O O O Hf Hf O O Hf O Hf Hf O Hf Hf Hf Hf O O Hf O Hf O O O O O O O O O O Hf O O O O Hf Hf Hf Hf O O O O Hf O Hf O O Hf O O O V Ca O Ca O V O O O V O O Ca O O O V O Ca O O", "tags": "0100111100100001010001101111000100100000111011001000101111110001101011012121122222111221122212221112111211211122221211112111212221121222222121111111111111111111111111", "positions_angstrom": [[7.958, 3.794, 7.506], [6.198, 8.514, 9.876], [5.118, 6.359, 5.206], [9.864, 5.05, 5.955], [2.865, 9.792, 9.388], [0.741, 2.892, 9.668], [4.563, 3.422, 10.195], [6.109, 10.288, 11.777], [9.252, 0.925, 7.657], [0.346, 1.408, 5.524], [4.173, 4.484, 11.396], [6.62, 9.999, 7.52], [1.799, 3.466, 8.468], [5.679, 4.941, 7.294], [5.818, 0.955, 5.347], [8.337, 6.664, 11.85], [1.825, 1.175, 6.202], [3.235, 8.752, 12.405], [1.164, 7.209, 6.413], [4.845, 2.131, 5.897], [5.746, 4.946, 5.662], [6.083, 3.845, 9.557], [4.943, 1.883, 10.593], [1.703, 10.051, 6.207], [0.782, 1.31, 10.243], [4.712, 8.028, 12.107], [6.072, 8.678, 11.511], [2.781, 5.496, 13.646], [5.318, 7.782, 7.535], [0.31, 5.913, 6.987], [3.46, 8.271, 5.861], [0.92, 1.154, 11.86], [8.858, 8.914, 8.686], [5.643, 9.071, 8.469], [2.974, 9.368, 10.909], [2.117, 8.838, 8.286], [7.311, 4.863, 5.197], [4.976, 3.59, 5.145], [1.847, 2.175, 7.49], [2.095, 8.552, 6.687], [9.506, 7.528, 9.276], [8.234, 2.628, 15.144], [7.393, 0.743, 9.683], [9.296, 1.217, 6.028], [7.378, 7.951, 12.186], [3.299, 3.603, 9.142], [4.357, 10.012, 8.787], [9.771, 6.56, 8.012], [8.487, 6.655, 10.194], [6.4, 3.652, 7.978], [5.002, 7.804, 5.935], [8.697, 2.614, 5.452], [0.369, 7.703, 10.166], [8.28, 0.032, 5.478], [9.902, 0.507, 10.019], [7.192, 2.296, 11.868], [3.306, 9.542, 13.764], [8.742, 0.078, 8.969], [6.428, 1.189, 11.009], [1.88, 7.813, 12.473], [6.719, 10.214, 5.882], [3.318, 1.574, 5.624], [5.481, 2.404, 7.408], [6.924, 0.664, 16.491], [8.192, 1.766, 16.448], [8.514, 4.124, 6.009], [2.021, 0.658, 9.471], [6.064, 8.851, 5.258], [2.745, 4.806, 12.175], [1.612, 5.588, 11.282], [1.253, 4.799, 7.719], [0.812, 7.013, 11.596], [6.313, 2.404, 22.031], [8.757, 9.371, 19.76], [7.778, 2.402, 23.424], [2.415, 4.153, 19.982], [10.221, 4.178, 20.178], [1.06, 5.904, 22.034], [1.06, 9.409, 22.031], [1.063, 2.407, 22.04], [9.036, 9.417, 21.833], [3.824, 7.658, 23.79], [2.026, 9.2, 18.01], [7.864, 2.65, 17.845], [2.227, 6.019, 18.205], [6.63, 4.15, 23.853], [3.787, 9.418, 21.834], [0.659, 0.436, 18.085], [2.642, 2.995, 17.781], [3.822, 4.156, 23.8], [5.2, 7.652, 22.324], [7.783, 5.901, 23.422], [7.33, 9.267, 18.276], [1.385, 7.657, 23.843], [9.038, 2.405, 21.841], [5.194, 0.654, 22.323], [6.272, 4.183, 18.431], [4.846, 0.618, 20.167], [5.192, 2.363, 18.288], [10.444, 0.657, 22.326], [1.632, 4.46, 16.085], [6.244, 7.544, 18.586], [3.441, 9.491, 19.65], [6.636, 7.652, 23.849], [3.582, 5.934, 19.74], [6.137, 0.537, 18.412], [7.783, 9.406, 23.42], [3.623, 2.44, 19.627], [10.173, 0.529, 20.05], [1.321, 7.157, 15.569], [2.532, 5.904, 23.42], [6.31, 9.404, 22.034], [2.531, 2.406, 23.428], [9.07, 4.156, 23.797], [4.96, 5.898, 18.265], [1.379, 0.654, 23.852], [0.981, 2.335, 14.678], [9.996, 9.107, 18.101], [2.398, 7.712, 20.055], [5.927, 5.97, 14.192], [9.07, 0.654, 23.798], [10.191, 7.656, 20.223], [4.958, 4.17, 20.138], [8.819, 5.839, 19.746], [6.627, 0.654, 23.849], [10.02, 3.401, 12.576], [3.821, 0.657, 23.796], [1.382, 4.158, 23.855], [10.448, 7.657, 22.321], [8.974, 2.415, 19.662], [0.946, 7.57, 18.625], [10.446, 4.154, 22.329], [7.68, 7.606, 20.076], [9.037, 5.907, 21.837], [9.075, 7.658, 23.79], [3.79, 5.902, 21.837], [2.532, 9.409, 23.418], [3.788, 2.409, 21.842], [5.195, 4.151, 22.328], [10.212, 5.895, 18.245], [6.311, 5.9, 22.038], [1.07, 4.276, 18.473], [4.918, 7.688, 20.161], [7.701, 4.039, 19.931], [7.658, 0.742, 19.761], [2.319, 2.484, 16.041], [3.141, 9.255, 15.907], [4.773, 9.456, 18.099], [8.553, 3.695, 10.838], [3.837, 6.582, 15.871], [5.609, 6.103, 15.764], [7.452, 5.906, 18.276], [6.465, 7.506, 16.39], [6.095, 4.54, 16.319], [2.316, 5.884, 15.34], [1.974, 0.814, 16.498], [0.087, 2.457, 18.336], [6.972, 3.772, 13.831], [9.463, 0.737, 16.75], [7.811, 5.223, 12.247], [3.704, 2.502, 15.286], [0.816, 2.508, 12.999], [2.37, 0.785, 19.437], [8.27, 9.258, 16.316], [2.263, 3.294, 12.459], [9.89, 6.865, 12.39]]}, "structure_after_r2SCAN": {"cell_angstrom": [10.5, 10.5, 29.0], "elements": "O O O O Si O Si O O O O O Si O O Si Si Si O Si Si O O O Si O Si O O Si O O O Si O O O O O Si Si O O Si O O O O O Si Si O O O O O O Si Si O Si O O O Si Si O O Si O O Si O Hf Hf O O O O O O O O O O O O Hf O O Hf Hf O O O Hf Hf O O Hf O Hf Hf O Hf Hf Hf Hf O O Hf O Hf O O O O O O O O O O Hf O O O O Hf Hf Hf Hf O O O O Hf O Hf O O Hf O O O V Ca O Ca O V O O O V O O Ca O O O V O Ca O O", "tags": "0100111100100001010001101111000100100000111011001000101111110001101011012121122222111221122212221112111211211122221211112111212221121222222121111111111111111111111111", "positions_angstrom": [[7.958, 3.794, 7.506], [6.233, 8.498, 9.846], [5.118, 6.359, 5.206], [9.864, 5.05, 5.955], [2.864, 9.796, 9.369], [0.719, 2.886, 9.64], [4.572, 3.416, 10.202], [6.138, 10.246, 11.75], [9.252, 0.925, 7.657], [0.346, 1.408, 5.524], [4.207, 4.509, 11.364], [6.62, 9.999, 7.52], [1.799, 3.466, 8.468], [5.679, 4.941, 7.294], [5.818, 0.955, 5.347], [8.374, 6.624, 11.823], [1.825, 1.175, 6.202], [3.28, 8.742, 12.348], [1.164, 7.209, 6.413], [4.845, 2.131, 5.897], [5.746, 4.946, 5.662], [6.081, 3.832, 9.548], [4.958, 1.874, 10.604], [1.703, 10.051, 6.207], [0.78, 1.297, 10.203], [4.72, 7.96, 12.007], [6.093, 8.634, 11.478], [2.908, 5.498, 13.66], [5.318, 7.782, 7.535], [0.31, 5.913, 6.987], [3.46, 8.271, 5.861], [0.981, 1.122, 11.799], [8.858, 8.914, 8.686], [5.643, 9.071, 8.469], [2.967, 9.353, 10.872], [2.117, 8.838, 8.286], [7.311, 4.863, 5.197], [4.976, 3.59, 5.145], [1.847, 2.175, 7.49], [2.095, 8.552, 6.687], [9.528, 7.536, 9.276], [8.693, 2.25, 14.726], [7.372, 0.713, 9.642], [9.296, 1.217, 6.028], [7.381, 7.887, 12.164], [3.295, 3.58, 9.147], [4.357, 10.012, 8.787], [9.771, 6.56, 8.012], [8.517, 6.654, 10.177], [6.4, 3.652, 7.978], [5.002, 7.804, 5.935], [8.697, 2.614, 5.452], [0.388, 7.71, 10.169], [8.28, 0.032, 5.478], [9.883, 0.52, 10.01], [7.274, 2.244, 11.788], [3.486, 9.595, 13.636], [8.729, 0.07, 8.959], [6.438, 1.157, 10.985], [1.883, 7.874, 12.502], [6.719, 10.214, 5.882], [3.318, 1.574, 5.624], [5.481, 2.404, 7.408], [7.421, 0.274, 16.06], [8.678, 1.379, 16.018], [8.514, 4.124, 6.009], [2.008, 0.651, 9.413], [6.064, 8.851, 5.258], [2.81, 4.834, 12.195], [1.669, 5.642, 11.316], [1.253, 4.799, 7.719], [0.842, 7.043, 11.615], [6.831, 2.035, 21.575], [9.296, 8.993, 19.314], [8.296, 2.033, 22.968], [2.928, 3.838, 19.557], [10.722, 3.795, 19.744], [1.578, 5.535, 21.578], [1.579, 9.04, 21.575], [1.581, 2.038, 21.584], [9.554, 9.048, 21.377], [4.342, 7.289, 23.334], [2.548, 8.907, 17.616], [8.352, 2.263, 17.412], [2.781, 5.628, 17.623], [7.148, 3.781, 23.397], [4.306, 9.05, 21.378], [1.165, 0.079, 17.651], [3.194, 2.694, 17.375], [4.341, 3.787, 23.344], [5.718, 7.284, 21.868], [8.301, 5.532, 22.966], [7.861, 8.905, 17.838], [1.904, 7.288, 23.387], [9.557, 2.036, 21.385], [5.712, 0.286, 21.867], [6.793, 3.814, 17.978], [5.375, 0.252, 19.724], [5.711, 1.996, 17.848], [10.962, 0.288, 21.87], [1.947, 4.13, 15.796], [6.782, 7.199, 18.171], [3.951, 9.141, 19.226], [7.154, 7.283, 23.393], [4.099, 5.577, 19.269], [6.678, 0.188, 18.0], [8.301, 9.037, 22.964], [4.147, 2.093, 19.193], [10.7, 0.157, 19.589], [1.551, 6.938, 15.73], [3.051, 5.535, 22.964], [6.828, 9.035, 21.578], [3.049, 2.037, 22.972], [9.588, 3.787, 23.341], [5.472, 5.568, 17.77], [1.897, 0.285, 23.396], [1.166, 2.096, 14.555], [10.511, 8.742, 17.63], [2.915, 7.304, 19.522], [5.994, 5.689, 13.896], [9.588, 0.285, 23.342], [10.717, 7.307, 19.74], [5.482, 3.837, 19.662], [9.333, 5.479, 19.31], [7.145, 0.286, 23.393], [10.077, 3.374, 12.554], [4.339, 0.288, 23.34], [1.9, 3.789, 23.399], [10.966, 7.288, 21.865], [9.482, 2.05, 19.223], [1.447, 7.219, 18.082], [10.965, 3.785, 21.873], [8.196, 7.245, 19.653], [9.555, 5.538, 21.381], [9.593, 7.289, 23.334], [4.308, 5.533, 21.381], [3.05, 9.04, 22.962], [4.306, 2.04, 21.386], [5.713, 3.782, 21.872], [10.74, 5.507, 17.844], [6.83, 5.531, 21.582], [1.555, 3.897, 18.074], [5.433, 7.322, 19.71], [8.217, 3.674, 19.474], [8.189, 0.377, 19.34], [2.727, 2.23, 15.673], [3.834, 9.107, 15.698], [5.288, 9.127, 17.668], [8.67, 3.638, 10.777], [4.204, 6.523, 15.644], [5.923, 5.832, 15.492], [7.97, 5.553, 17.833], [6.923, 7.179, 15.968], [6.539, 4.224, 15.898], [2.634, 5.724, 15.458], [2.5, 0.546, 16.116], [0.603, 2.1, 17.893], [7.265, 3.544, 13.75], [9.957, 0.373, 16.333], [7.94, 5.15, 12.177], [4.026, 2.349, 14.773], [0.885, 2.466, 12.94], [2.902, 0.457, 19.016], [8.822, 8.898, 15.864], [2.286, 3.32, 12.395], [9.907, 6.912, 12.398]]}, "run_times": ["melt and quench of 2 cells with the learned potential PET-MAD, 64 runs (166 atoms): 2,355 to 5,177 s each on 4 vCPUs (AMD EPYC, Intel Xeon).", "r²SCAN relaxation, 128 runs (166 atoms): 123 to 894 s each on 16 vCPUs (AMD EPYC, Intel Xeon).", "HSE06 single point, 4 runs (166 atoms): 862 to 1,132 s each on 16 vCPUs (Intel Xeon)."]}